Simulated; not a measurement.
{"formula": "Sr2AlHO3", "space_group": "I4mm", "property": "effective masses", "method": {"name": "r²SCAN without spin–orbit coupling or phonons, as the bare bands' conductivity masses, averaged over each edge's carriers at 300 K", "program": "The DFT code and BoltzTraP2 26.3.1", "known_error": "In our tests against HSE06 with spin–orbit coupling, r²SCAN's mean masses were 8% off for the electrons of 12 semiconductors and 13% off for the holes of nine, which were mostly too light."}, "notes": ["A carrier's mass is the harmonic mean over directions.", "The distance to the next band is the least at one k-point, among the states within 0.1 eV of the edge.", "Values are capped at 50 mₑ. A heavier mass is only rough, and the interpolation's noise can make it far too light.", "Coordinates of k are in the reciprocal axes of the conventional cell.", "The remaining notes are on the crystal's structure and ground state.", "The gap in r²SCAN is typically 20 to 30% too narrow, by our tests."], "caution": "Some of these results are doubtful; see the notes after them.", "structure": {"cell": {"a": 3.754, "c": 12.841}, "sites": [["Sr", "2a", 0, 0, 0], ["Sr", "2a", 0, 0, 0.2744], ["Al", "2a", 0, 0, 0.621], ["O", "2a", 0, 0, 0.4766], ["O", "4b", 0, 0.5, 0.1426], ["H", "2a", 0, 0, 0.8062]], "relaxed_in": "r²SCAN", "starting_structure": "a calculated one, made by putting other elements into a structure from the Materials Project or the Crystallography Open Database and relaxing it with the learned potential PET-OMat"}, "values": {"electron_mass_mₑ": 1.5, "electron_masses_by_direction_mₑ": {"in the ab plane": 1.0, "along c": 46}, "electron_density_of_states_mass_mₑ": 6.0, "effective_density_of_conduction_states_at_300_K_per_cm3": 3.7e+20, "conduction_bottom_at": "zone-boundary point k = (0.5, 0, 0.5)", "distance_to_the_next_conduction_band_eV": 1.15, "hole_mass_mₑ": 1.3, "hole_masses_by_direction_mₑ": {"in the ab plane": 0.87, "along c": "over 50"}, "hole_density_of_states_mass_mₑ": 3.2, "effective_density_of_valence_states_at_300_K_per_cm3": 1.4e+20, "valence_top_at": "zone-boundary point k = (0.5, 0.5, 0.5)", "distance_to_the_next_valence_band_eV": 1.02}, "ground_state": {"method": "r²SCAN", "program": "dft", "energy_above_hull_meV_per_atom": 20, "magnetic_order": "none"}, "notes_on_the_results": {"notes": ["Holes, whose edge lies at the zone-boundary point k = (0.5, 0.5, 0.5): 0.87 mₑ in the ab plane and over 100000 along c, with a harmonic mean of 1.31. Their density-of-states mass, with all bands and valleys, is 3.18 mₑ. At the edge's own wavevector, the next band lies 1.20 eV lower. Among the states within 0.1 eV of the edge, that vertical distance falls to about 1.02 eV.", "HSE06 puts the valence top at zone-boundary point k = (0.5, 0.5, 0), so the holes' masses may differ from these."]}, "run_times": {"this_property": ["r²SCAN single point with band energies, 6 runs (7 atoms, 100 k-points): from 6 s (bands at 1 k-point) to 28 s (bands at 222 k-points) on 4 vCPUs (Intel Xeon), summing to 92 s.", "BoltzTraP2, band interpolation and Boltzmann transport (7 atoms, 2 bands, 502 irreducible k-points): 6 s on 4 vCPUs (AMD EPYC).", "Together these used 6.5 vCPU-minutes."]}}